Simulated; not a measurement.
{"formula": "BaMgPF", "space_group": "P4/nmm", "property": "phonon spectrum", "method": {"name": "harmonic phonons by finite displacements in r²SCAN", "program": "The DFT code for the forces and phonopy 4.13 for the interpolation, with our own scripts for the force constants and sums", "known_error": "In our tests of r²SCAN on insulators without moments, the highest optical frequency at Γ, without any longitudinal shift, was typically 1.3% from the measured one (91 crystals) and the entropy at 298 K 1.2% (62), with nine in ten within about 6 and 4%, but one soft polar mode was 30% too low."}, "notes": ["The force constants are from frozen waves at 12 distinct wavevectors, on a superlattice that is at least 17 Å across.", "The LO–TO splitting is from Born charges and ε∞ found by perturbation theory with r²SCAN.", "The optical frequencies at Γ are without the shift of the longitudinal modes.", "The sums over the modes are given whether or not the crystal survives to each temperature, and leave out anharmonicity and thermal expansion.", "An instability between the calculated wavevectors could be missed, as could a weak one to a uniform strain.", "The Debye temperature is that of a Debye spectrum with the same mean frequency, and can lie far from the usual one, which rests on the sound waves.", "The dispersion's lines are in the reciprocal axes of the conventional cell, and run from Γ up to the wave that doubles the primitive cell. A point with * is interpolated, which is least sure for the lowest branches, and can make a real mode imaginary. At ζ = 0 the longitudinal modes have their shift for that direction.", "The remaining notes are on the crystal's structure and ground state.", "The gap in r²SCAN is typically 20 to 30% too narrow, by our tests."], "structure": {"origin_choice": 2, "cell": {"a": 4.319, "c": 9.518}, "sites": [["Ba", "2c", 0.25, 0.25, 0.3404], ["Mg", "2a", 0.75, 0.25, 0], ["P", "2c", 0.25, 0.25, 0.8478], ["F", "2b", 0.75, 0.25, 0.5]], "relaxed_in": "r²SCAN", "starting_structure": "a calculated one, made by putting other elements into a structure from the Materials Project or the Crystallography Open Database and relaxing it with the learned potential PET-OMat"}, "values": {"has_imaginary_modes": false, "highest_frequency_cm-1": 379, "optical_frequencies_at_gamma_cm-1": [78, 78, 81, 81, 112, 132, 203, 203, 205, 214, 214, 223, 252, 252, 252, 260, 285, 285, 325, 325, 375], "highest_longitudinal_frequency_at_gamma_cm-1": 379, "frequencies_at_zone_boundary_cm-1": {"Z": [38, 38, 56, 56, 64, 84, 90, 90, 163, 203, 203, 205, 215, 215, 223, 252, 252, 259, 285, 285, 325, 325, 341, 379], "X": [65, 65, 72, 72, 126, 126, 146, 146, 166, 166, 214, 214, 228, 228, 251, 251, 253, 253, 280, 280, 304, 304, 334, 334], "R": [65, 65, 69, 69, 129, 129, 143, 143, 166, 166, 217, 217, 228, 228, 247, 247, 254, 254, 284, 284, 304, 304, 333, 333], "M": [82, 82, 86, 86, 132, 132, 170, 170, 186, 186, 204, 204, 210, 210, 214, 214, 274, 274, 279, 279, 285, 285, 371, 371], "A": [84, 84, 89, 89, 128, 128, 172, 172, 186, 186, 204, 204, 210, 210, 211, 211, 274, 274, 278, 278, 287, 287, 370, 370]}, "dispersion_cm-1": {"(ζ, 0, 0)": {"ζ = 0": [0, 0, 0, 78, 81, 81, 88, 112, 132, 203, 205, 214, 214, 220, 223, 252, 252, 252, 260, 285, 325, 325, 364, 375], "ζ = 1/8*": [26, 27, 46, 80, 86, 88, 99, 112, 133, 205, 205, 212, 222, 222, 224, 245, 250, 258, 260, 286, 318, 323, 362, 370], "ζ = 1/4": [44, 50, 70, 77, 102, 110, 118, 119, 143, 203, 206, 210, 225, 230, 230, 245, 245, 259, 265, 290, 302, 318, 355, 357], "ζ = 3/8*": [56, 64, 72, 75, 116, 127, 131, 139, 154, 188, 209, 218, 224, 236, 237, 246, 250, 260, 267, 292, 296, 311, 339, 345], "ζ = 1/2": [65, 65, 72, 72, 126, 126, 146, 146, 166, 166, 214, 214, 228, 228, 251, 251, 253, 253, 280, 280, 304, 304, 334, 334]}, "(ζ, ζ, 0)": {"ζ = 0": [0, 0, 0, 78, 81, 81, 88, 112, 132, 203, 205, 214, 214, 220, 223, 252, 252, 252, 260, 285, 325, 325, 364, 375], "ζ = 1/8*": [37, 40, 56, 84, 90, 91, 112, 113, 137, 198, 207, 219, 221, 222, 230, 243, 244, 260, 262, 285, 314, 318, 363, 367], "ζ = 1/4": [61, 65, 76, 90, 109, 124, 125, 126, 178, 195, 207, 220, 220, 223, 230, 241, 250, 264, 277, 280, 289, 293, 361, 365], "ζ = 3/8*": [73, 80, 81, 91, 126, 129, 151, 155, 190, 198, 206, 209, 211, 215, 216, 231, 266, 273, 276, 277, 278, 290, 366, 369], "ζ = 1/2": [82, 82, 86, 86, 132, 132, 170, 170, 186, 186, 204, 204, 210, 210, 214, 214, 274, 274, 279, 279, 285, 285, 371, 371]}, "(0, 0, ζ)": {"ζ = 0": [0, 0, 0, 78, 78, 81, 81, 132, 140, 203, 203, 205, 214, 214, 223, 252, 252, 260, 285, 285, 325, 325, 341, 379], "ζ = 1/8*": [12, 12, 18, 73, 73, 84, 84, 123, 148, 203, 203, 205, 214, 214, 223, 252, 252, 260, 285, 285, 325, 325, 341, 379], "ζ = 1/4*": [23, 23, 37, 67, 67, 87, 87, 109, 156, 203, 203, 205, 215, 215, 223, 252, 252, 259, 285, 285, 325, 325, 341, 379], "ζ = 3/8*": [33, 33, 54, 60, 60, 89, 89, 94, 161, 203, 203, 205, 215, 215, 223, 252, 252, 259, 285, 285, 325, 325, 341, 379], "ζ = 1/2": [38, 38, 56, 56, 64, 84, 90, 90, 163, 203, 203, 205, 215, 215, 223, 252, 252, 259, 285, 285, 325, 325, 341, 379]}}, "density_of_states": {"bin_width_cm-1": 20, "percent_of_modes": [0, 1, 3, 9, 5, 4, 8, 4, 2, 4, 13, 10, 8, 8, 8, 3, 1, 4, 4]}, "mean_frequency_cm-1": 202, "mean_frequency_by_element_cm-1": {"Ba": 95, "Mg": 258, "P": 231, "F": 226}, "debye_temperature_of_the_mean_frequency_K": 388, "widest_gap_cm-1": 8, "branch_groups": [{"branches": 22, "range_cm-1": [0, 325], "kinetic_energy_percent": {"Ba": 27, "F": 27, "P": 25, "Mg": 21}}, {"branches": 2, "range_cm-1": [333, 379], "kinetic_energy_percent": {"Mg": 68, "P": 26}}], "zero_point_energy_meV_per_atom": 37.6, "vibrational_free_energy_meV_per_atom": {"50 K": 37, "100 K": 34, "200 K": 18, "298 K": -8, "600 K": -130, "1000 K": -351}, "vibrational_entropy_J_per_K_mol_atoms": {"50 K": 2.8, "100 K": 9.2, "200 K": 21.1, "298 K": 29.8, "600 K": 46.4, "1000 K": 59.0}, "isochoric_heat_capacity_J_per_K_mol_atoms": {"50 K": 5.5, "100 K": 13.3, "200 K": 20.6, "298 K": 22.8, "600 K": 24.4, "1000 K": 24.7}, "isochoric_specific_heat_at_298_K_J_per_g_K": 0.431, "mean_on_site_force_constant_N_per_m": {"Ba": 88, "Mg": 104, "P": 107, "F": 59}, "rms_displacement_along_one_axis_at_298_K_Å": {"Ba": 0.097, "Mg": 0.092, "P": 0.09, "F": 0.111}, "rms_displacement_along_one_axis_at_0_K_Å": {"Ba": 0.039, "Mg": 0.056, "P": 0.052, "F": 0.066}, "rms_displacement_by_axis_at_298_K_Å": {"Ba": {"c": 0.099, "perpendicular to c": 0.096}, "Mg": {"c": 0.102, "perpendicular to c": 0.087}, "P": {"c": 0.095, "perpendicular to c": 0.087}, "F": {"c": 0.114, "perpendicular to c": 0.109}}}, "ground_state": {"method": "r²SCAN", "program": "dft", "energy_above_hull_meV_per_atom": 0, "magnetic_order": "none"}, "notes_on_the_results": {"notes": ["The zone's boundary is listed only where a wave doubles the cell. The softest mode there has 88% of its kinetic energy on Ba and 11% on F, and moves the atoms mostly perpendicular to c."]}, "run_times": {"this_property": ["r²SCAN single point, 9 runs (8 atoms, 128 k-points): 9 to 26 s each on 4 vCPUs (AMD EPYC), summing to 3.3 min.", "r²SCAN single point, 39 runs: from 10 s (16 atoms, 64 k-points) to 29 s (32 atoms, 32 k-points) on 16 vCPUs, summing to 13 min.", "r²SCAN DFPT permittivity and Born charges with their ground state (8 atoms, 100 k-points, further k-points of its own for the field's response): 25 s on 16 vCPUs (AMD EPYC).", "phonopy, phonon spectrum and thermal properties from given force constants (8 atoms): 2 s on 4 vCPUs (Intel Xeon).", "phonopy, phonon density of states from given force constants (8 atoms): 2 s on 4 vCPUs (Intel Xeon).", "phonopy, phonon dispersion from given force constants (8 atoms): 2 s on 4 vCPUs (Intel Xeon).", "Together these used 3.7 vCPU-hours."]}}